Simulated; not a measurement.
{"formula": "YNbON2", "space_group": "Pmc2_1", "property": "effective masses", "method": {"name": "r²SCAN without spin–orbit coupling or phonons, as the bare bands' conductivity masses, averaged over each edge's carriers at 300 K", "program": "The DFT code and BoltzTraP2 26.3.1", "known_error": "In our tests against HSE06 with spin–orbit coupling, r²SCAN's mean masses were 8% off for the electrons of 12 semiconductors and 13% off for the holes of nine, which were mostly too light."}, "notes": ["A carrier's mass is the harmonic mean over directions.", "The distance to the next band is the least at one k-point, among the states within 0.1 eV of the edge.", "Coordinates of k are in the reciprocal axes of the conventional cell.", "The remaining notes are on the crystal's structure and ground state.", "The gap in r²SCAN is typically 20 to 30% too narrow, by our tests."], "structure": {"cell": {"a": 7.824, "b": 5.518, "c": 5.754}, "sites": [["Y", "2a", 0, 0.249, 0], ["Y", "2b", 0.5, 0.2462, 0.1133], ["Nb", "4c", 0.2568, 0.2656, 0.5707], ["O", "4c", 0.2012, 0.0611, 0.2219], ["N", "2a", 0, 0.3372, 0.5737], ["N", "2b", 0.5, 0.1468, 0.5034], ["N", "4c", 0.2996, 0.4402, 0.8547]], "relaxed_in": "r²SCAN", "starting_structure": "a calculated one from the Open Quantum Materials Database"}, "values": {"electron_mass_mₑ": 0.95, "electron_masses_by_direction_mₑ": {"along a": 0.74, "along c": 1.1, "along b": 1.1}, "electron_density_of_states_mass_mₑ": 0.93, "effective_density_of_conduction_states_at_300_K_per_cm3": 2.2e+19, "conduction_bottom_at": "Γ", "distance_to_the_next_conduction_band_eV": 0.35, "hole_mass_mₑ": 2.4, "hole_masses_by_direction_mₑ": {"along c": 1.6, "along a": 2.0, "along b": 6.2}, "hole_density_of_states_mass_mₑ": 4.4, "effective_density_of_valence_states_at_300_K_per_cm3": 2.3e+20, "valence_top_at": "near k = (0.5, 0.02, 0.26)", "distance_to_the_next_valence_band_eV": 0.07}, "ground_state": {"method": "r²SCAN", "program": "dft", "energy_above_hull_meV_per_atom": 59, "magnetic_order": "none"}, "run_times": {"this_property": ["r²SCAN single point with band energies, 6 runs (20 atoms, 36 k-points): from 13 s (bands at 123 k-points) to 56 s (bands at 320 k-points) on 16 vCPUs, summing to 2.8 min.", "r²SCAN single point with band energies (20 atoms, 36 k-points, bands at 1 k-point): 20 s on 4 vCPUs (Intel Xeon).", "BoltzTraP2, band interpolation and Boltzmann transport (20 atoms, 7 bands, 663 irreducible k-points): 19 s on 4 vCPUs (AMD EPYC).", "Together these used 48 vCPU-minutes."]}}